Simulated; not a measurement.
{"formula": "Ba5Sn2Bi5", "space_group": "C2/m", "property": "plasma frequency and Fermi velocity", "method": {"name": "r²SCAN+rVV10", "program": "The DFT code and BoltzTraP2 26.3.1", "known_error": "In our tests on 28 metals, its plasma frequencies missed the measured ones by 13% in the median and were mostly too high, most of all in the magnets Fe and FeSn, at 1.7 and 2.6 times the measured."}, "notes": ["BoltzTraP2 interpolated the bands from 947 irreducible k-points. The sums over the Fermi surface are at 300 K, without spin–orbit coupling. The plasma frequency is Drude's, unscreened. All electrons are taken to have one mean free path λ, which isn't calculated. Correlations that make electrons heavier are left out."], "structure": {"cell": {"a": 17.713, "b": 4.889, "c": 13.483, "beta": 126.32}, "sites": [["Ba", "2a", 0, 0, 0], ["Ba", "4i", 0.3201, 0, 0.4265], ["Ba", "4i", 0.3686, 0, 0.1808], ["Sn", "4i", 0.3542, 0, 0.7063], ["Bi", "2c", 0, 0, 0.5], ["Bi", "4i", 0.0458, 0, 0.2975], ["Bi", "4i", 0.3078, 0, 0.8812]], "relaxed_in": "r²SCAN+rVV10", "starting_structure": "a calculated one from the Alexandria database"}, "values": {"plasma_frequency_eV": 1.59, "rms_fermi_velocity_1e5_m_per_s": 3.42, "resistivity_times_mean_free_path_1e-16_ohm_m2": 72.1, "lowest_plasma_frequency_eV": 0.84, "highest_plasma_frequency_eV": 2.02, "resistivity_times_mean_free_path_along_best_axis_1e-16_ohm_m2": 45.5, "resistivity_times_mean_free_path_along_worst_axis_1e-16_ohm_m2": 204}, "ground_state": {"method": "r²SCAN+rVV10", "program": "dft", "energy_above_hull_meV_per_atom": 68, "magnetic_order": "none"}, "notes_on_the_results": {"notes": ["The plasma frequency is 2.02 eV along b, 1.67 at 19° from c and 0.84 at 19° from the normal to the bc plane, with a root mean square of 1.59. On their own k-mesh, these sums have 0.32 states per eV and atom at the Fermi level.", "The resistivity times λ is 45.5 × 10⁻¹⁶ Ω m² along b, 68.0 at 18° from c and 204 at 18° from the normal to the bc plane, with a harmonic mean of 72.1."]}, "run_times": {"this_property": ["r²SCAN+rVV10 single point with band energies, 7 runs (12 atoms, 108 k-points): from 14 s (bands at 56 k-points) to 89 s (bands at 320 k-points) on 16 vCPUs, summing to 5.3 min.", "BoltzTraP2, band interpolation and Boltzmann transport, 4 runs (12 atoms, 4 bands): from 2 s (56 irreducible k-points) to 5 s (947 irreducible k-points) on 4 vCPUs (AMD EPYC), summing to 11 s.", "Together these used 86 vCPU-minutes."]}}